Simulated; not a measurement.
{"material": "amorphous Hf₆₂Al₂₃Si₁₅ oxide", "family": "amorphous high-κ oxides", "design": {"base": "Hf", "second": "Si", "second_percent": 15, "third": "Al", "third_percent": 23, "fourth": null, "fourth_percent": 0, "nitrogen": 0}, "nominal_atomic_percent": {"Al": 7.97, "Hf": 21.49, "O": 65.34, "Si": 5.2}, "method": "One cell of this glass, which learned potentials quenched from the melt and DFT then relaxed. One cell's values scatter about the glass's. Springs kept the hot anions from pairing. So fast a quench leaves more disorder than a real glass has, and the composition may really crystallise or unmix. VASP then calculated the cells in r²SCAN+rVV10 at one k-point, without spin. A cell counts as relaxed if no force is over 0.15 eV/Å. A learned potential proposes how the ions follow a strain or a field, and directions in which it slides are pinned. That can leave one cell's modulus a fifth too high. The moduli are Voigt's averages, an upper bound. Neighbours are counted within 1.32 times the cation's usual distance to its three nearest anions, and their means are over the cations. The mean bond length averages each kind of bond's median. The formation energy is from the elements' crystals and molecules, whose runs had their own cutoff and k-meshes, with no correction. The electrons' responses are plain r²SCAN's. The spectrum is of independent electrons on a finer mesh, with the empty bands raised by HSE06's shift. Tauc's line is fitted where α is 30,000 to 200,000 per cm, and no gap is given where it ends well below the cells' lowest transitions. The index is at 633 nm, from ε∞ in a finite field, with that spectrum's dispersion.", "check_against_measurements": {"summary": "Against measurements on dense films and bulk glasses of oxides and oxynitrides, this method's mean error, and its root-mean-square error in a change, were: density 1% low and 5% (45 cases); Young's modulus 18% low and 21% (29 cases); index 1% high and 3% (34 cases); dielectric constant κ 3% low and 37% (76 cases); Tauc gap 13% low and 23% (31 cases, and 1 with no value). Over amorphous materials of all sorts, they were 1% high and 2% for 50 bond lengths, and 1% high and 13% for 53 coordination numbers. No formation energy or thermal conductivity was compared.", "properties": {"density": {"bar": "met", "least_change_taken_as_resolved": "12%"}, "Young's modulus": {"bar": "missed, with an error in a change of 21% (23% among films), against a bar of 11% and 64% for predicting no change", "least_change_taken_as_resolved": "26%"}, "refractive index": {"bar": "missed, with an error in a change of 4.1% among films, against a bar of 3.5% and 19% for predicting no change", "least_change_taken_as_resolved": "7%"}, "dielectric constant κ": {"bar": "missed, with an error in a change of 37% (45% among films), against a bar of 15% and 90% for predicting no change", "least_change_taken_as_resolved": "57%"}, "Tauc gap": {"bar": "missed, with an error in a change of 23%, against a bar of 9% and 39% for predicting no change", "least_change_taken_as_resolved": "26%"}, "mean bond length": {"bar": "missed, with an error in a change of 2.7% among films, against a bar of 2% and 22% for predicting no change", "least_change_taken_as_resolved": "4%"}, "mean coordination number": {"bar": "missed, with an error in a change of 13% (15% among films), against a bar of 10% and 69% for predicting no change", "least_change_taken_as_resolved": "17%"}}}, "atoms_in_the_cell": {"Al": 8, "Hf": 21, "O": 64, "Si": 5}, "density_g_per_cm3": 7.229, "youngs_modulus_gpa": 128.011, "mean_coordination": 5.382, "mean_bond_length_angstrom": 1.988, "formation_energy_ev_per_atom": -3.487, "static_dielectric_constant": 13.989, "refractive_index": 1.933, "tauc_gap_ev": 5.661, "bulk_modulus_gpa": 94.942, "shear_modulus_gpa": 50.189, "electronic_dielectric_constant": 3.644, "hse06_gap_between_levels_at_gamma_ev": 5.559, "failures": [], "structure_from_the_learned_potential": {"cubic_cell_side_angstrom": 10.608, "positions_angstrom": {"Al": [[10.232, 0.274, 5.245], [0.859, 3.785, 5.311], [9.695, 0.498, 2.184], [3.312, 6.31, 2.988], [2.782, 3.107, 3.024], [8.692, 3.119, 9.98], [6.244, 6.369, 6.37], [0.846, 1.869, 10.566]], "Hf": [[1.149, 8.84, 3.728], [6.729, 10.311, 0.52], [4.455, 3.76, 5.182], [4.48, 7.954, 0.157], [7.667, 2.476, 4.506], [3.878, 8.091, 5.818], [10.475, 8.104, 6.782], [8.948, 6.207, 3.979], [6.585, 1.842, 7.796], [8.983, 4.881, 7.042], [6.003, 5.055, 9.459], [8.418, 7.331, 0.651], [10.053, 3.42, 2.292], [6.782, 4.334, 2.016], [6.275, 7.939, 3.04], [4.332, 2.469, 10.454], [4.181, 0.511, 3.314], [3.085, 5.241, 7.77], [9.624, 10.348, 9.187], [6.949, 9.038, 8.141], [3.68, 0.793, 7.077]], "O": [[2.939, 9.879, 8.129], [7.05, 8.969, 4.61], [2.683, 8.671, 10.417], [8.343, 3.382, 1.049], [5.292, 4.132, 0.701], [2.451, 2.308, 10.186], [3.961, 10.099, 5.465], [0.856, 9.628, 5.687], [10.287, 10.253, 3.56], [0.381, 1.907, 5.388], [8.791, 9.03, 7.234], [5.923, 1.414, 0.624], [5.585, 9.336, 9.673], [0.506, 8.068, 1.972], [7.583, 0.35, 8.982], [4.887, 5.215, 6.516], [10.28, 7.535, 4.785], [0.323, 1.618, 1.622], [8.9, 1.794, 3.067], [10.085, 4.866, 5.236], [2.638, 7.437, 4.224], [8.462, 4.12, 3.49], [7.376, 5.686, 0.307], [2.044, 1.773, 7.41], [6.012, 3.446, 3.804], [4.836, 1.303, 8.718], [2.606, 10.04, 3.079], [4.605, 6.516, 9.474], [6.578, 8.121, 0.937], [2.742, 7.086, 7.085], [8.461, 0.57, 5.337], [9.816, 1.801, 9.709], [10.537, 6.423, 0.046], [5.098, 2.296, 6.437], [6.231, 0.904, 4.303], [7.117, 3.192, 9.172], [1.142, 3.553, 3.494], [0.969, 0.093, 10.012], [2.473, 4.25, 6.056], [0.533, 8.831, 8.627], [7.783, 3.025, 6.458], [8.378, 8.583, 9.688], [3.647, 4.634, 3.45], [4.495, 7.219, 2.06], [5.502, 9.88, 2.263], [5.223, 7.097, 4.715], [3.652, 2.014, 1.945], [6.899, 6.006, 2.998], [10.181, 5.603, 2.363], [8.764, 10.42, 0.865], [0.365, 3.82, 0.399], [6.412, 10.528, 6.758], [8.45, 7.791, 2.597], [9.407, 4.545, 9.178], [7.127, 5.742, 7.933], [10.176, 0.668, 7.402], [3.384, 2.142, 4.446], [5.659, 7.921, 7.071], [7.801, 6.025, 5.617], [2.141, 5.987, 1.695], [1.571, 5.109, 9.015], [10.129, 6.364, 7.525], [4.375, 3.966, 8.874], [0.041, 3.471, 7.215]], "Si": [[0.67, 6.54, 1.555], [1.883, 9.51, 9.297], [0.231, 4.981, 9.846], [0.492, 1.945, 7.064], [7.022, 10.414, 5.219]]}}, "structure_relaxed_by_dft": {"cubic_cell_side_angstrom": 10.561, "positions_angstrom": {"Al": [[10.195, 0.253, 5.298], [0.851, 3.781, 5.301], [9.653, 0.477, 2.197], [3.29, 6.283, 2.968], [2.76, 3.088, 3.017], [8.635, 3.084, 9.941], [6.186, 6.384, 6.305], [0.838, 1.863, 10.518]], "Hf": [[1.132, 8.804, 3.692], [6.719, 10.262, 0.496], [4.429, 3.756, 5.169], [4.493, 7.914, 0.145], [7.637, 2.472, 4.497], [3.816, 8.076, 5.812], [10.555, 8.008, 6.766], [8.908, 6.187, 3.967], [6.562, 1.817, 7.772], [8.912, 4.863, 7.01], [5.982, 5.045, 9.414], [8.401, 7.303, 0.685], [10.001, 3.398, 2.279], [6.739, 4.312, 2.007], [6.24, 7.912, 3.039], [4.319, 2.469, 10.4], [4.166, 0.505, 3.298], [3.072, 5.251, 7.754], [9.602, 10.264, 9.134], [6.959, 8.952, 8.084], [3.68, 0.799, 7.012]], "O": [[2.957, 9.809, 8.055], [7.031, 8.912, 4.622], [2.704, 8.661, 10.398], [8.289, 3.353, 1.049], [5.247, 4.141, 0.692], [2.436, 2.329, 10.149], [3.973, 10.059, 5.392], [0.926, 9.575, 5.665], [10.219, 10.203, 3.594], [0.393, 1.904, 5.366], [8.834, 8.969, 7.211], [5.914, 1.416, 0.627], [5.583, 9.279, 9.606], [0.454, 8.048, 1.922], [7.564, 0.319, 8.94], [4.847, 5.227, 6.498], [10.278, 7.483, 4.77], [0.322, 1.597, 1.622], [8.839, 1.777, 3.046], [10.027, 4.855, 5.219], [2.621, 7.41, 4.196], [8.422, 4.104, 3.483], [7.351, 5.663, 0.307], [2.051, 1.769, 7.399], [5.978, 3.434, 3.797], [4.812, 1.286, 8.675], [2.585, 9.997, 3.028], [4.543, 6.484, 9.387], [6.553, 8.08, 0.93], [2.578, 7.085, 7.029], [8.422, 0.585, 5.336], [9.766, 1.776, 9.653], [10.48, 6.397, 0.009], [5.093, 2.291, 6.404], [6.199, 0.896, 4.28], [7.057, 3.179, 9.147], [1.129, 3.561, 3.483], [0.995, 0.109, 9.945], [2.461, 4.241, 6.044], [0.566, 8.766, 8.621], [7.756, 3.029, 6.456], [8.353, 8.521, 9.649], [3.626, 4.615, 3.435], [4.479, 7.177, 2.043], [5.479, 9.827, 2.243], [5.181, 7.07, 4.704], [3.644, 2.013, 1.94], [6.873, 5.983, 2.981], [10.096, 5.589, 2.314], [8.751, 10.339, 0.863], [0.336, 3.793, 0.39], [6.385, 10.469, 6.742], [8.397, 7.793, 2.625], [9.33, 4.501, 9.127], [7.089, 5.804, 7.901], [10.152, 0.645, 7.344], [3.356, 2.128, 4.446], [5.577, 7.912, 7.038], [7.74, 5.994, 5.58], [2.119, 5.961, 1.677], [1.565, 5.062, 8.978], [10.092, 6.312, 7.531], [4.367, 3.944, 8.815], [0.038, 3.469, 7.19]], "Si": [[0.652, 6.517, 1.516], [1.914, 9.473, 9.255], [0.204, 4.95, 9.775], [0.503, 1.949, 7.044], [6.991, 10.366, 5.204]]}}, "run_times": ["melt and quench on the learned potential PET-MAD-S 1.6 (with VASP's single points, to correct its pressure), 6 runs (98 to 104 atoms): 6,242 to 7,111 s each on 4 vCPUs (AMD EPYC).", "r²SCAN+rVV10 relaxation in VASP, 6 runs (98 to 104 atoms): 229 to 484 s each on 16 vCPUs (AMD EPYC, Intel Xeon).", "r²SCAN response to a field in VASP, 4 runs (98 to 101 atoms): 1,042 to 3,286 s each on 16 vCPUs (AMD EPYC).", "r²SCAN+rVV10 force constants in VASP, 4 runs (98 to 101 atoms): 578 to 1,061 s each on 16 vCPUs (AMD EPYC).", "r²SCAN+rVV10 elastic constants in VASP, 6 runs (98 to 104 atoms): 750 to 2,169 s each on 16 vCPUs (AMD EPYC).", "HSE06 levels in VASP, 4 runs (98 to 101 atoms): 135 to 528 s each on 16 vCPUs (AMD EPYC, Intel Xeon).", "r²SCAN optical spectrum in VASP, 4 runs (98 to 101 atoms): 451 to 690 s each on 16 vCPUs (AMD EPYC, Intel Xeon)."]}